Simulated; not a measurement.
{"formula": "RbLi6(BO3)2F", "space_group": "Pnma", "property": "lattice thermal conductivity", "of": {"temperature_K": 600}, "method": {"name": "the phonons' Boltzmann equation with three-phonon, four-phonon and isotope scattering, and wave-like tunnelling between branches, on forces from r²SCAN", "program": "The DFT code, phono3py 4.13 and FourPhonon 1.3, with our own scripts for the force constants", "known_error": "In our tests near 300 K, some in PBEsol, crystals that were too anharmonic for this method or had imaginary modes came out at 0.3 to 4 times the measured value."}, "notes": ["An element's sites are numbered in the order in which the structure lists them.", "Wavevectors q are in the reciprocal axes of the conventional cell.", "The remaining notes are on the crystal's structure and ground state.", "The gap in r²SCAN is typically 20 to 30% too narrow, by our tests."], "caution": "Some of these results are doubtful; see the notes after them.", "structure": {"cell": {"a": 8.427, "b": 15.972, "c": 5.08}, "sites": [["Rb", "4c", 0.1245, 0.25, 0.1127], ["Li", "8d", 0.0729, 0.0579, 0.8636], ["Li", "8d", 0.2001, 0.0372, 0.2981], ["Li", "8d", 0.2135, 0.6391, 0.1176], ["B", "8d", 0.0704, 0.587, 0.5946], ["O", "8d", 0.071, 0.1055, 0.5229], ["O", "8d", 0.0776, 0.5713, 0.8642], ["O", "8d", 0.2096, 0.5773, 0.4518], ["F", "4c", 0.3171, 0.25, 0.5907]], "relaxed_in": "r²SCAN", "starting_structure": "a measured one from the Crystallography Open Database"}, "values": {"conductivity_W_per_m_K": null}, "ground_state": {"method": "r²SCAN", "program": "dft", "energy_above_hull_meV_per_atom": 5, "magnetic_order": "none"}, "notes_on_the_results": {"notes": ["The conductivity isn't settled, since at 600 K the calculated widths of its phonons are on average 10.3% of their frequencies, and we trust this perturbation theory only up to 8%. Without four-phonon scattering, whose calculated rates are unsure once they are so high, the mean width would be 6.8%. The fitted force constants give no imaginary phonon.", "The solution itself came to 1.24 W/(m K), as a mean over directions. That and the figures below may be far off, and count as no values. In our tests, crystals that were too anharmonic mostly came out at 0.4 to 0.9 times their measured conductivities, but CuI at 4 times. The force constants were fitted to the forces in 36 randomly displaced supercells, with Born charges found by perturbation theory with r²SCAN.", "By direction, the solution came to 1.48 W/(m K) along a, 0.93 along b and 1.31 along c.", "The heat capacity is 3.39 MJ/(m³ K). In displacements as large as classical thermal motion's, the cubic forces are 24% of the harmonic ones. The strongest bonds set that figure, which says little of a loosely held atom. Over all the modes, most of which carry little heat, the phonons' widths are on average 10.3% of their frequencies, and would be 6.8% without four-phonon scattering. Four-phonon collisions make 23% of the scattering of those that carry the heat.", "Half of the heat is carried by phonons below 86 cm⁻¹, and nine tenths below 459, in a spectrum that reaches 1392 and whose widest gap runs from 950 to 1193. Half is carried by free paths of over 1.7 nm, in modes that hold 0.98% of the heat capacity. Half is carried by phonons that are faster than 2.2 km/s, and half by those that live longer than 0.77 ps. These medians follow whichever modes still carry the heat, so more scattering can raise them.", "By frequency, in steps of 100 cm⁻¹ from zero, the shares of the heat are 57, 19, 9, 3, 3, 3 and 2%, with 4% above 700. By branch, counted from the lowest at each wavevector, the first 6 carry 18, 18, 2, 0, 5 and 1%, and the other 186 together 56%.", "These are the 8 modes with the largest shares of the heat on this mesh of 63 wavevectors, each with its number of equivalent wavevectors, its frequency, speed and lifetime, and their joint share: branch 2 at q = (0, 1/3, 0), ×2, 19 cm⁻¹, 2.7 km/s, 15 ps, 6.2%; branch 2 at q = (1/3, 1/3, 0), ×4, 47 cm⁻¹, 3.0 km/s, 2.9 ps, 5.2%; branch 1 at q = (1/3, 0, 1/7), ×4, 42 cm⁻¹, 2.5 km/s, 3.8 ps, 4.2%; branch 1 at q = (1/3, 0, 0), ×2, 35 cm⁻¹, 2.6 km/s, 4.4 ps, 3.7%; branch 5 at q = (0, 1/3, 0), ×2, 39 cm⁻¹, 3.5 km/s, 5.2 ps, 3.5%; branch 1 at q = (0, 0, 1/7), ×2, 24 cm⁻¹, 2.5 km/s, 6.0 ps, 3.2%; branch 1 at q = (0, 1/3, 1/7), ×4, 37 cm⁻¹, 2.6 km/s, 3.3 ps, 3.1%; branch 2 at q = (0, 0, 1/7), ×2, 36 cm⁻¹, 2.7 km/s, 5.0 ps, 3.1%. The modes nearest Γ also stand for the longer waves that the mesh misses, so their shares, and those of the lowest frequencies, depend on the mesh. The four-phonon rates are sampled at random, so the lifetime and share of a mode that is scattered mostly that way can be far off.", "It would be 12% higher without four-phonon scattering, 2% higher with one isotope of each element, and the same by relaxation times, which treat every collision as resisting the flow. Tunnelling between modes gives 67% of it, or 0.84 W/(m K), which is left out of the shares of the heat above. Our own correction for the longest sound waves, which phono3py's mesh samples poorly, gives 4% of the conductivity. In grains of 100 nm, whose walls scatter every phonon, it is 1.21 W/(m K), or 98% as much. That includes 0.84 W/(m K) of tunnelling, which was calculated again with the walls' scattering added to the modes' widths. Of the heat in those grains, tunnelling aside, half is carried below 93 cm⁻¹ and nine tenths below 488, and the lowest three branches carry 35%. With tunnelling, the conductivity within such a grain is 1.46 W/(m K) along a, 0.89 along b and 1.29 along c. Tunnelling isn't calculated again for the mean values without four-phonon scattering and with one isotope of each element, but is held at 0.84 W/(m K).", "By the fitted force constants, the lowest optical mode at Γ is 47 cm⁻¹, moving the atoms mostly along c, with 62% of its kinetic energy on O (22% on O1 and 20% on O2), 23% on Li and 14% on B; and the lowest mode of the waves that double the cell, at q = (0, 1/2, 0), is 25 cm⁻¹, moving the atoms mostly along c, with 36% of its kinetic energy on O (12% on O1 and 12% on O2), 34% on Rb and 15% on Li. Under 40 cm⁻¹ the fit can be off by tens of cm⁻¹, and can hide a weak instability. A mode can be low because its atoms are heavy, so these shares needn't show which atom is held most loosely.", "At 600 K its phonons are strongly damped. Heat then also shifts their frequencies, which is left out, and can change the value by a third or more.", "A separate calculation of its harmonic spectrum, by frozen waves, found no imaginary mode at its own wavevectors."]}, "run_times": {"this_property": ["Drawing of randomly displaced supercells: 7 s on 4 vCPUs (AMD EPYC).", "r²SCAN single point, 40 runs: from 9 s (192 atoms, 2 k-points) to 66 s (320 atoms, 1 k-point) on 16 vCPUs, summing to 17 min.", "r²SCAN DFPT permittivity and Born charges with their ground state (64 atoms, 12 k-points, further k-points of its own for the field's response): 35 s on 16 vCPUs (AMD EPYC).", "phono3py and FourPhonon, phonon Boltzmann transport with three-phonon scattering and randomly sampled four-phonon processes, after a fit of force constants to given forces (64 atoms, 63 three-phonon q-points): 18 min on 16 vCPUs (AMD EPYC).", "Together these used 9.6 vCPU-hours."]}}